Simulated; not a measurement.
{"formula": "V4CrRh", "space_group": "Cmmm", "property": "magnetic moments under pressure", "method": {"name": "r²SCAN, from cells of slightly less and more volume with the shape and atoms relaxed, at 0 K", "program": "dft", "known_error": "In our tests of r²SCAN on three strongly magnetic metals, the net moment's fall with pressure was within 12% of the measured one in two of them, but three times too small in YFe₂, and in 29 crystals whose d ln m/d ln V was 1 or more, another meta-GGA found no magnetic order in half, and typically differed by a factor of two in the rest."}, "notes": ["The remaining notes are on the crystal's structure and ground state.", "r²SCAN puts the magnetic metals Cr, Fe and Co too low in energy beside many of their compounds, so one that has been made can seem unstable, most of all where that element is among its competing phases."], "caution": "Some of these results are doubtful; see the notes after them.", "structure": {"cell": {"a": 4.166, "b": 8.96, "c": 4.171}, "sites": [["V", "4i", 0, 0.3318, 0], ["V", "4j", 0, 0.1662, 0.5], ["Cr", "2a", 0, 0, 0], ["Rh", "2c", 0.5, 0, 0.5]], "relaxed_in": "r²SCAN", "starting_structure": "a calculated one from the Alexandria database"}, "values": {"log_moment_slope_with_log_volume": null, "hydrostatic_bulk_modulus_GPa": 165}, "ground_state": {"method": "r²SCAN", "program": "dft", "energy_above_hull_meV_per_atom": 48, "magnetic_order": "antiferromagnetic", "kind_of_order_is_decided_in_this_method": false}, "notes_on_the_results": {"notes": ["With 2% less and more volume (steps of 0.02 in ln V), and the shape and atoms relaxed, in the same magnetic order, the pressure changes by +3.44 and −3.15 GPa, which is a bulk modulus of 165 GPa. Each 1% of volume changes a by 0.33%, b by 0.38% and c by 0.29%.", "The integral of the spin density's size, which is 0.50 μB per atom, changes by −82.75% when squeezed and by +40.33% when stretched. Those make no single slope, as where the spin state changes. The squeezed side alone gives a d ln m/d ln V of 41.37 and the stretched side 20.16, and neither counts as a result.", "The remaining notes are on the crystal's structure and ground state.", "The magnetic order is undecided, since the lowest states are too close to rank with confidence. DFT often gives a metal weak moments that the real one lacks, so this one's may not be real."]}, "run_times": {"this_property": ["r²SCAN relaxation in a fixed cell, 7 runs (12 atoms, 576 k-points, spin-polarised): from 31 s to 67 s (both of those: 3 steps) on 16 vCPUs, summing to 5.5 min."]}}